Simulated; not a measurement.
{"formula": "Sr2MgReO6", "space_group": "C2/m", "property": "electric field gradients and quadrupole couplings", "method": {"name": "r²SCAN", "program": "dft", "known_error": "In our tests on 74 crystals, none a known magnet or with a U, 83 quadrupole couplings lay typically 10% from the measured ones, but small ones can be far off, and in four salts with nearly degenerate d orbitals Fe's Mössbauer splittings were mostly 1.6 to 3 times too large."}, "notes": ["The gradients are for atoms at rest. Vzz is the tensor's principal value of largest size. A coupling is the size of eQVzz/h, for the isotope's tabulated quadrupole moment Q (Stone, IAEA, INDC(NDS)-0833, 2021). A site's number counts its element's sites in the structure's order. The gradients are calculated with harder PAW data than usual, which can change the gradients at elements other than Re by about a tenth.", "Spin–orbit coupling is left out, which can move the gradients at and beside Re. In our tests it moved some heavy elements' by next to nothing, and Bi's in Bi₂Se₃ by over half.", "The gradients are those of the magnetic state, whose order, uneven filling of the orbitals or slight distortion can give a site a gradient or an asymmetry that the structure's symmetry forbids. Where it makes a site's atoms differ, the largest is given. An NQR line leaves out the hyperfine field of that order, which would split it.", "The remaining notes are on the crystal's structure and ground state.", "Without a U, r²SCAN can turn an insulating oxide or halide with moments into a metal.", "The magnetic orders were compared without spin–orbit coupling, which is strong on Re, and can change which is lowest.", "r²SCAN can give a metal moments that are too large, or that the real one lacks, and can choose the wrong order."], "caution": "Some of these results are doubtful; see the notes after them.", "structure": {"cell": {"a": 9.651, "b": 5.559, "c": 5.601, "beta": 125.41}, "sites": [["Sr", "4i", 0.2499, 0, 0.749], ["Mg", "2a", 0, 0, 0], ["Re", "2d", 0, 0.5, 0.5], ["O", "4i", 0.2586, 0, 0.2182], ["O", "8j", 0.0206, 0.2582, 0.2795]], "relaxed_in": "r²SCAN", "starting_structure": "a measured one from the Crystallography Open Database"}, "values": {"sites": {"Sr": {"Vzz_1e21_V_per_m2": -1.25, "asymmetry": 0.89, "isotope": "87Sr", "quadrupole_coupling_size_MHz": 9.23, "highest_NQR_line_MHz": 1.43}, "Mg": {"Vzz_1e21_V_per_m2": 0.08, "asymmetry": 0.35, "isotope": "25Mg", "quadrupole_coupling_size_MHz": 0.38, "highest_NQR_line_MHz": 0.111}, "Re": {"Vzz_1e21_V_per_m2": 5.47, "asymmetry": 0.79, "Vzz_axis": "along c", "isotope": "187Re", "quadrupole_coupling_size_MHz": 256, "highest_NQR_line_MHz": 70.2}, "O1": {"Vzz_1e21_V_per_m2": 2.22, "asymmetry": 0.16, "isotope": "17O", "quadrupole_coupling_size_MHz": 1.37, "highest_NQR_line_MHz": 0.409}, "O2": {"Vzz_1e21_V_per_m2": 2.13, "asymmetry": 0.08, "isotope": "17O", "quadrupole_coupling_size_MHz": 1.32, "highest_NQR_line_MHz": 0.396}}}, "ground_state": {"method": "r²SCAN", "program": "dft", "energy_above_hull_meV_per_atom": 0, "magnetic_order": "ferromagnetic"}, "notes_on_the_results": {"notes": ["At Re, a coarser mesh of k-points changes the gradient by 7%.", "By Löwdin's projections, Re's d orbitals hold 4.65 electrons, and dxy + dx²−y² − (dxz + dyz)/2 − dz² is +0.08, with z along the axis of Vzz. These counts move charge from anions to cations, so they compare only between sites with like neighbours, and to about 0.03 electron. A positive imbalance makes Vzz more positive, but uneven p orbitals, which aren't counted, often outweigh it.", "At Sr, Mg, O1 and O2, a coarser mesh of k-points may change the gradient by up to a quarter, or by 0.04 × 10²¹ V/m² where it is small.", "Where the asymmetry is near 1, Vzz's sign and axis say little.", "The remaining notes are on the crystal's structure and ground state.", "The crystal's relaxation began in space group I4/mmm with 10 atoms in the primitive cell, and didn't keep that symmetry.", "The ground state's Fermi level lies about 0.5 eV above a gap of about 1.9 eV, with 1 electron between them for every 10 atoms."]}, "run_times": {"this_property": ["r²SCAN single point with electric field gradients, 2 runs (40 atoms, spin-polarised, 800 eV cutoff): 5.1 min (120 k-points) and 9.3 min (225 k-points) on 16 vCPUs (AMD EPYC).", "r²SCAN single point (40 atoms, 256 k-points, spin-polarised): 4.5 min on 16 vCPUs (AMD EPYC).", "Together these used 5.0 vCPU-hours."]}}